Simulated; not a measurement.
{"formula": "CaGaP", "space_group": "Pnma", "property": "orbital make-up of the electronic states", "method": {"name": "r²SCAN, with Löwdin's projections of the states", "program": "our DFT code", "known_error": "In our tests on 61 crystals, our DFT code and VASP agreed within 0.05 eV on a centre and 1 point on a share nine times in ten, but another choice of orbitals often changes a share by 10 to 60% of itself, and typically moves a centre by 0.1 eV, or by 0.3 for an early metal's d and 0.7 for a metal's p."}, "notes": ["Our DFT code projects the states on free atoms' orbitals, made orthogonal by Löwdin's method, and our own script averages over energy, so counts and shares are approximate.", "A shell's centre is the mean energy of the middle 80% of its filled states, over all its element's atoms, and its marks are the means around their 10% and 90% points. Its count includes its share of the bonds, so a formally empty shell has one too.", "Energies are from the Fermi level, and states are counted down to −17 eV. A shell may have gaps between its marks, so its centre is a mean and needn't be a level. Weight in a distant band can pull a mark far out, and the centre too.", "Densities of states are of both spins, and are converged to about 5%, except beside narrow peaks and in dips. Those at the Fermi level are averaged over about 0.1 eV, so beside a steep edge they take in its tail.", "The rest of the states lies in shells that aren't named, such as most elements' outer s, or in no orbital, as between the atoms. Most metals' empty p shells aren't projected on, so their neighbours' counts and shares take in part of that weight.", "The empty d shell of Ca is projected on for the shares, and not for the counts.", "The d shell of Ca is wide enough to take in part of the neighbours' states, so its weight at the Fermi level can be too high."], "values": {"filled_shells": {"Ga 4s": {"electrons_per_atom": 1.1, "centre_eV": -7.8, "lower_mark_eV": -11.9, "upper_mark_eV": -3.1}, "Ga 4p": {"electrons_per_atom": 2.3, "centre_eV": null, "lower_mark_eV": null, "upper_mark_eV": -1.7}, "P 3p": {"electrons_per_atom": 4.4, "centre_eV": -3.34, "lower_mark_eV": -6.1, "upper_mark_eV": -1.9}}, "states_at_the_fermi_level_per_eV_per_atom": 0.05, "mean_states_per_eV_per_atom_in_ranges_from_the_fermi_level": {"−1.5 to 0 eV": 0.093, "−0.3 to 0 eV": 0.061, "0 to 0.3 eV": 0.12, "0 to 1.5 eV": 0.44}, "shares_at_the_fermi_level_percent": {"Ga 4p": 39, "Ca 3d": 25, "P 3p": 16, "Ga 4s": 8, "the rest": 12}, "states_at_the_fermi_level_per_eV_per_atom_of_its_element": {"Ca 3d": 0.038, "Ga 4s": 0.011, "Ga 4p": 0.059, "P 3p": 0.024}}, "structure": {"cell": {"a": 7.019, "b": 4.401, "c": 8.442}, "sites": [["Ca", "4c", 0.1274, 0.25, 0.1648], ["Ga", "4c", 0.4892, 0.25, 0.9257], ["P", "4c", 0.1574, 0.25, 0.8235]], "relaxed_in": "r²SCAN", "starting_structure": "a calculated one from the Alexandria database"}, "ground_state": {"method": "r²SCAN", "program": "our DFT code", "energy_above_hull_meV_per_atom": 12, "magnetic_order": "none"}, "notes_on_the_results": {"notes": ["Part of Ga 4p lies far down, among the s bands, which pull its lower mark down to −10.7 eV, and can pull its centre too, which comes out at −4.81 eV, so neither is given as a value.", "Within 1.5 eV of the Fermi level the density of states, per eV and atom and averaged over about 0.1 eV, is highest (0.71) at +0.70 eV. Within 1.5 eV of the Fermi level it is lowest (0.033) at −0.05 eV."]}, "run_times": {"this_property": ["Our DFT code, r²SCAN single point with density of states, 2 runs (12 atoms, 200 k-points, 1,200-point k-mesh for the density of states): 29 to 33 s each on 16 vCPUs (AMD EPYC).", "Of these, the runs added for the analysis of the shells (methods run: r²SCAN) used 8.8 vCPU-minutes.", "Of these, the runs added for the analysis of the Fermi level (methods run: r²SCAN) used 7.7 vCPU-minutes.", "A calculation may also rest on runs that weren't added for it."]}}